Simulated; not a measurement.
{"subject": "Segregation of C to the coincidence interface of Mo(110) with Ti-terminated TiN(111)", "series": ["Guests at the coincidence interface of Mo(110) with Ti-terminated TiN(111), in which the guest changes", "C at the interfaces of Mo (bcc), in which the other material or the faces that meet changes"], "method": "Plane-wave PAW r²SCAN, at a cutoff of 510 eV, with no spin–orbit coupling, zero-point energy or entropy. The periodic cell has 175 sites and one guest for every 0.98 nm² of the interface, 7.7 Å from its images. Its size is fixed, and its second interface, whose atoms are held, is 13.5 Å away across the Mo. The learned potential PET-MAD proposed forms at the interface from 104 starts. r²SCAN relaxed 6 of those forms, mostly the likeliest to be lowest. The perfect crystal, in a cell of 128 sites, was searched likewise. The starts had the guest both on sites and in holes, and an atom that it replaces goes to the perfect crystal. A guest beside a vacancy wasn't tried, and a large one may lie lower there. Nor was it tried on the sites of the TiN or inside that, where it may lie lower. Relaxations ran to 0.015 eV/Å, looser than the program's default, on 4 k-points with a Gaussian smearing of 0.25 eV. Each energy is a single point on 24 k-points, at a smearing of 0.15 eV, with a search for lower electronic states, extrapolated to no smearing. In those the program solves a few k-points and interpolates to the rest, which isn't its default, and the search's trials take a coarser mesh. The other cells' meshes are about as dense. The other methods are such single points on r²SCAN's lowest structures, scaled to their own volume of Mo: PBEsol (480 eV, lengths × 0.9932) and RPBE (480 eV, lengths × 1.008). Neighbours are an element's atoms up to 1.25 times as far as its nearest. A segregation energy is a form's energy less that of the guest's lowest form in the perfect crystal, so a negative one means that the interface binds it. Whether the guest would dissolve or precipitate isn't tested.", "known_errors": "In our tests on 6 cases at interfaces, twice the area moved the lowest segregation energy by 0.04 eV on average (8% of the mean size, and at most 0.11 eV), and the change in the work of separation by 0.07 eV on average (8% of the mean size, and at most 0.18 eV). Harder searches on other potentials found a form over 0.05 eV lower, in the bulk or at the interface, in none of 20 random cases, and on the faces in 4 of 20. None of those tests had a compound wire or SiO2. ", "lab_check": "Too few measurements could be compared to pass or fail our segregation energies at interfaces. Against the only one, a loosely measured enthalpy at Al's interface with Al₂O₃, r²SCAN bound the guest too weakly, by 57% of the measured size.", "clean_interface": {"method": "r²SCAN", "surface_cells_of_wire_and_partner": [14, 13], "angle_between_their_shortest_lattice_vectors_deg": 0.8, "wire_strain_percent": 0, "partner_principal_strains_percent": [0.2, -2.7], "wire_thickness_A": 13.5, "partner_thickness_A": 9.7, "wire_atoms_in_a_full_layer": 14, "wire_atoms_added_at_the_interface": 0, "wires_outer_layers": [{"atoms": 14, "spacing_from_the_partners_first_layer_A": 2.35}], "pairs_across_the_interface": {"Mo-N": {"shortest_A": 3.59}, "Mo-Ti": {"shortest_A": 2.71, "within_3.77_A": {"pairs_per_nm2": 51.9, "mean_A": 3.07}}}, "work_of_separation_J_m2": 5.09, "work_of_parting_one_layer_within_the_wire_J_m2": 6.05, "found_by": "learned potentials' searches over translations and the number of the wire's atoms, with the lowest forms relaxed in r²SCAN. The orientation and termination were chosen, and the interface was kept sharp."}, "in_the_perfect_crystal": [{"form": "interstitial", "r²SCAN": {"nearest_site_of_the_clean_cell_A": 1.58, "guest_to_neighbours_A": {"Mo": [1.94, 1.94, 2.18, 2.18, 2.18, 2.18]}, "guest_Voronoi_volume_A3": 9.2, "largest_move_of_the_host_A": 0.37, "guest_Bader_charge_e": -1.55}}, {"form": "in place of Mo", "r²SCAN": {"site_without_the_guest": {"neighbours": "14 Mo at a mean 2.91 Å", "Voronoi_volume_A3": 15.6}, "guest_off_that_site_A": 1.31, "guest_to_neighbours_A": {"Mo": [2.12, 2.12, 2.12, 2.12, 2.12]}, "guest_Voronoi_volume_A3": 13.0, "largest_move_of_the_host_A": 0.28, "guest_Bader_charge_e": -1.35, "above_the_lowest_eV": 1.39}}], "at_the_interface": [{"form": "interstitial, on the plane", "such_places_per_nm2": 1.02, "r²SCAN": {"nearest_site_of_the_clean_cell_A": 1.77, "guest_to_neighbours_A": {"Mo": [2.03, 2.06, 2.19], "Ti": [2.05, 2.05, 2.2]}, "guest_Voronoi_volume_A3": 9.2, "largest_move_of_the_host_A": 0.26, "guest_Bader_charge_e": -1.8, "segregation_energy_eV": -2.32}}, {"form": "interstitial, on the plane", "such_places_per_nm2": 1.02, "r²SCAN": {"nearest_site_of_the_clean_cell_A": 1.89, "guest_to_neighbours_A": {"Ti": [2.03, 2.07, 2.2], "Mo": [2.04, 2.05, 2.21]}, "guest_Voronoi_volume_A3": 9.3, "largest_move_of_the_host_A": 0.18, "guest_Bader_charge_e": -1.8, "segregation_energy_eV": -2.31}}, {"form": "interstitial, on the plane", "such_places_per_nm2": 1.02, "r²SCAN": {"nearest_site_of_the_clean_cell_A": 1.69, "guest_to_neighbours_A": {"Mo": [2.01, 2.09, 2.18], "Ti": [2.02, 2.08, 2.21]}, "guest_Voronoi_volume_A3": 9.2, "largest_move_of_the_host_A": 0.33, "guest_Bader_charge_e": -1.8, "segregation_energy_eV": -2.23}}, {"form": "interstitial, on the plane", "such_places_per_nm2": 1.02, "r²SCAN": {"nearest_site_of_the_clean_cell_A": 1.77, "guest_to_neighbours_A": {"Ti": [2.01, 2.1, 2.21], "Mo": [2.01, 2.07, 2.22]}, "guest_Voronoi_volume_A3": 9.3, "largest_move_of_the_host_A": 0.25, "guest_Bader_charge_e": -1.8, "segregation_energy_eV": -2.21}}, {"form": "interstitial, on the plane", "such_places_per_nm2": 1.02, "r²SCAN": {"nearest_site_of_the_clean_cell_A": 1.62, "guest_to_neighbours_A": {"Mo": [1.99, 2.11, 2.17], "Ti": [2.0, 2.11, 2.21]}, "guest_Voronoi_volume_A3": 9.2, "largest_move_of_the_host_A": 0.38, "guest_Bader_charge_e": -1.79, "segregation_energy_eV": -2.06}}, {"form": "interstitial, on the plane", "such_places_per_nm2": 1.02, "r²SCAN": {"nearest_site_of_the_clean_cell_A": 1.64, "guest_to_neighbours_A": {"Ti": [1.99, 2.13, 2.21], "Mo": [1.99, 2.1, 2.24]}, "guest_Voronoi_volume_A3": 9.4, "largest_move_of_the_host_A": 0.37, "guest_Bader_charge_e": -1.79, "segregation_energy_eV": -2.0}}], "lowest_form": {"segregation_energy_eV": {"r²SCAN": -2.32, "PBEsol": -2.19, "RPBE": -2.07}, "agreement": "The methods agree on the sign. In r²SCAN, PBEsol and RPBE the interface binds the guest. They span 0.25 eV, or 11% of the largest."}, "cohesion": {"method": "The cell is parted between its two materials by 13 Å of vacuum, with a dipole correction, and relaxed. The change in the work of separation is the guest's energy on the faces less that in its lowest form at the interface (Rice and Wang's measure), so a positive one strengthens it and a negative one embrittles it. This is ideal brittle parting, with no plasticity, and it matters only as far as the guest gathers there. r²SCAN relaxed 3 of the potential's forms on the faces. The two materials stay joined at the cell's second interface.", "lab_check": "This sort missed its lab check, of the sign of a guest's effect on adhesion. With the guest in the lowest form that counted on either face, r²SCAN (in some cases r²SCAN+rVV10) had the right sign in 12 of 13 cases where it lowers a measured adhesion, and in 6 of 11 where it raises one (3 of 11 before we found values on oxides' faces unsound, and stopped counting them). With the guest kept on the wire's face those were 9 of 13 and 9 of 11. Most of the measurements are loose, and a bare face can be far more reactive than a real one.", "doubts": ["Some of these results are doubtful; see the notes after them."], "with_the_guest_on_the_face_of_the_wire": {"form": "added, 0.5 Å beyond the outermost plane of the face of Mo", "r²SCAN": {"guest_to_neighbours_A": {"Mo": [1.98, 1.98, 2.19, 2.19]}, "largest_move_of_the_host_A": 0.37, "guest_Bader_charge_e": -1.4, "change_in_work_function_eV": 0.06, "segregation_energy_eV": -1.58}, "change_in_work_of_separation_eV_per_guest": {"r²SCAN": 0.74, "PBEsol": 0.77, "RPBE": 0.63}, "at_this_coverage": {"r²SCAN": {"J_m2": 0.12, "percent_of_the_clean_work": 2.4}}, "agreement": "The methods agree on the sign. In r²SCAN, PBEsol and RPBE it raises the work of separation of the interface. They span 0.14 eV, or 18% of the largest."}, "with_the_guest_on_the_face_of_the_other_material": {"form": "added, 1.2 Å beyond the outermost plane of the face of TiN", "r²SCAN": {"guest_to_neighbours_A": {"Ti": [1.98, 1.98, 1.98]}, "largest_move_of_the_host_A": 0.12, "guest_Bader_charge_e": -1.56, "change_in_work_function_eV": 0.17, "segregation_energy_eV": -1.49}, "change_in_work_of_separation_eV_per_guest": {"r²SCAN": 0.83, "PBEsol": 0.92, "RPBE": 0.69}, "at_this_coverage": {"r²SCAN": {"J_m2": 0.14, "percent_of_the_clean_work": 2.7}}, "agreement": "The methods agree on the sign. In r²SCAN, PBEsol and RPBE it raises the work of this parting, which isn't the easiest. They span 0.23 eV, or 25% of the largest."}, "notes_on_the_results": {"doubts": ["In r²SCAN, PBEsol and RPBE, on the faces, the cell without the guest is magnetic, and the guest can change its moments."]}}, "structure": {"about": "The lowest form at the interface, relaxed in r²SCAN, in Å, from the guest outwards. The interface is normal to z.", "cell": [[7.276, 2.573, 0.0], [-1.819, 12.863, 0.0], [1.408, 1.398, 23.122]], "atoms": "C 0.00 0.00 0.00; Mo -1.36 0.78 -1.28; Ti 1.44 -0.67 1.28; Ti -1.48 -0.65 1.26; Mo 1.53 0.68 -1.21; Mo -0.30 -1.85 -1.14; Ti -0.07 1.87 1.17; N 0.03 -1.51 2.45; N 1.43 1.07 2.42; N -1.51 1.08 2.40; Mo 2.41 -1.95 -1.16; Ti 0.13 -3.23 1.24; Mo 0.57 3.24 -1.16; Mo 0.56 -0.62 -3.41; Ti -0.01 0.23 3.63; Ti 2.85 1.93 1.22; Mo -3.04 -1.89 -1.19; Ti -3.00 1.95 1.19; Mo -0.34 1.95 -3.40; Mo -2.21 3.24 -1.14; N -2.93 -1.50 2.43; Mo -2.17 -0.64 -3.40; N 3.00 -1.49 2.43; Mo -3.99 0.66 -1.16; N -0.07 3.65 2.38; Ti -2.85 -3.21 1.24; Ti -1.42 -2.35 3.62; Ti 1.56 -2.36 3.64; Mo 2.39 1.96 -3.42; Ti 3.11 -3.19 1.23; Ti 2.93 0.22 3.62; Ti -2.96 0.22 3.60; Mo 0.50 -4.54 -1.15; Mo 3.29 -0.64 -3.39; Ti 1.38 2.82 3.59; Ti -1.54 2.81 3.58; Mo -1.26 -3.21 -3.40; Ti 1.39 4.51 1.19; Mo 1.44 -3.20 -3.39; N -1.33 -4.05 2.40; Ti -1.50 4.52 1.19; N 1.63 -4.04 2.39; Mo -3.11 1.96 -3.39; N -1.47 -0.63 4.87; N 1.47 -0.63 4.88; Mo -2.20 -4.50 -1.14; N 2.84 3.65 2.39; N -0.05 1.95 4.86; N -2.99 3.67 2.38; Mo 3.22 -4.54 -1.15; Mo -1.29 4.51 -3.37; Mo -1.27 0.65 -5.61; Mo 1.45 4.51 -3.37; N 0.08 -3.20 4.87; Mo 1.46 0.64 -5.62; Mo -0.41 5.76 -1.14; Mo -0.36 -1.93 -5.61; N 2.88 1.95 4.86; Ti -1.19 -5.76 1.21; N -2.97 1.95 4.85; Ti 0.17 -4.91 3.61; Ti 1.76 -5.76 1.20; Ti 0.03 -1.50 6.12; Mo 2.33 5.77 -1.14; Mo 2.37 -1.93 -5.60; Ti 1.45 1.09 6.12; Ti -1.48 1.09 6.12; Ti -0.12 5.39 3.59; Mo 0.55 3.22 -5.61; N -2.86 -3.20 4.88; N 3.04 -3.21 4.87; Mo -3.09 -1.93 -5.62; Ti -2.77 -4.91 3.61; Mo -0.38 -5.78 -3.37; N 1.38 4.52 4.85; N -1.55 4.52 4.85; Mo -2.19 3.22 -5.59; N 1.36 6.25 2.38; Ti 3.11 -4.90 3.60; N -1.57 6.25 2.38; Mo -4.02 4.51 -3.36; Mo -4.00 0.64 -5.60; Ti -2.90 -1.49 6.12; Ti 2.96 -1.50 6.12; Ti 2.81 5.38 3.59; Mo 2.35 -5.79 -3.36; Ti -0.06 3.67 6.12; Ti -3.05 5.38 3.59; Mo 0.55 -4.50 -5.60; Mo -1.34 -7.11 -1.15; N -0.02 0.23 7.32; Mo -3.10 -5.78 -3.38; Ti -1.37 -4.07 6.12; Mo -2.18 -4.50 -5.60; Ti 1.58 -4.07 6.11; N -2.69 -6.61 2.38; N -1.29 -5.78 4.86; Ti 2.87 3.67 6.12; N 1.66 -5.77 4.85; Ti -3.00 3.67 6.12; Ti 2.86 7.10 1.19; N -1.45 -2.36 7.33; N 1.48 -2.36 7.33; N 2.90 0.22 7.33; N -2.94 0.24 7.32; Mo 3.27 -4.50 -5.59; Mo 0.55 -0.66 -7.84; N 1.42 2.81 7.31; N -1.50 2.82 7.31; Mo -0.37 5.79 -5.59; Mo -0.37 1.92 -7.84; Mo -2.18 -0.66 -7.84; Mo 2.36 5.79 -5.59; Mo 2.36 1.92 -7.84; Mo 3.28 -0.66 -7.84; Mo -1.26 -3.23 -7.84; Mo 1.46 -3.23 -7.83; Ti 4.53 -4.06 6.11; Mo -3.09 1.92 -7.83; Ti 1.40 -0.63 8.52; Ti -1.51 -0.63 8.52; Ti -0.02 1.96 8.52; N 0.12 -4.92 7.33; Ti 1.33 6.24 6.11; Ti -1.62 6.23 6.11; N 4.43 -2.35 7.33; N 2.79 7.09 4.85; N -0.10 5.39 7.32; Ti -0.01 -3.20 8.51; Mo -1.28 -7.07 -5.59; Mo -1.27 4.49 -7.82; Mo 1.45 4.49 -7.82; Ti 2.87 1.95 8.52; Ti -2.93 1.96 8.51; N 3.08 -4.92 7.32; N 2.84 5.39 7.32; Ti 2.95 -3.20 8.50; Ti 4.32 -0.63 8.52; N -3.05 5.38 7.32; Mo -0.36 -5.80 -7.82; Ti 1.43 4.54 8.51; Ti -1.52 4.55 8.50; Mo -4.00 4.49 -7.82; Mo 2.36 -5.80 -7.82; Mo -1.28 0.62 -10.07; Mo 1.45 0.62 -10.07; Mo -3.09 -5.80 -7.83; Mo -0.35 -1.95 -10.07; Ti -1.35 -5.76 8.49; Ti 1.63 -5.75 8.49; Mo 2.38 -1.95 -10.07; Mo 0.53 3.18 -10.05; Mo -3.09 -1.95 -10.07; Mo -2.20 3.19 -10.04; Mo -4.01 0.61 -10.06; Mo -0.80 0.71 10.84; Mo 0.20 -1.82 10.86; Mo 0.57 -4.52 -10.05; Mo 1.96 0.73 10.84; Mo -2.16 -4.52 -10.06; Mo -2.55 -1.83 10.84; Mo 0.96 3.26 10.85; Mo 2.94 -1.81 10.86; Ti 2.79 7.12 8.49; Mo 3.29 -4.52 -10.03; Mo -1.76 3.25 10.87; Mo -0.36 5.77 -10.01; Mo -4.92 3.19 -10.03; Mo 1.11 -4.40 10.86; Mo -1.61 -4.39 10.86; Mo 3.71 3.27 10.84; Mo 3.83 -4.42 10.85; Mo -1.26 -7.10 -10.02; Mo 0.13 5.84 10.89; Mo -2.56 5.86 10.87; Mo 2.81 5.83 10.89"}, "run_times": ["relaxations with the learned potential PET-MAD, which propose the guest's sites, 3 runs (128 to 175 atoms): 87 to 377 s each on 16 vCPUs (AMD EPYC).", "r²SCAN relaxation, 11 runs (128 to 176 atoms): 151 to 879 s each on 8 vCPUs (AMD EPYC, Intel Xeon).", "r²SCAN single point, with a search for lower electronic states, in the DFT code, 7 runs (128 to 176 atoms): 35 to 101 s each on one H200.", "PBEsol stresses of the perfect crystal, for its lattice, in the DFT code (1 atoms): 5 s on 16 vCPUs (AMD EPYC).", "PBEsol single point, with a search for lower electronic states, in the DFT code, 4 runs (129 to 176 atoms): 31 to 74 s each on one H200.", "PBEsol single point, with a search for lower electronic states, in the DFT code (128 atoms): 269 s on 16 vCPUs (AMD EPYC).", "RPBE stresses of the perfect crystal, for its lattice, in the DFT code (1 atoms): 4 s on 16 vCPUs (AMD EPYC).", "RPBE single point, with a search for lower electronic states, in the DFT code, 5 runs (129 to 176 atoms): 23 to 91 s each on one H200.", "RPBE single point, with a search for lower electronic states, in the DFT code (128 atoms): 164 s on 16 vCPUs (AMD EPYC).", "r²SCAN single point, with a search for lower electronic states, in the DFT code, 6 runs (176 atoms): 1,059 to 1,561 s each on 16 vCPUs (AMD EPYC).", "PBEsol single point, with a search for lower electronic states, in the DFT code, 2 runs (175 atoms): 31 to 40 s each on one H100.", "RPBE single point, with a search for lower electronic states, in the DFT code (175 atoms): 31 s on one H100.", "r²SCAN relaxation, 5 runs (175 to 176 atoms): 31 to 50 s each on one H200."]}